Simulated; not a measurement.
{"formula": "As2Te2S", "space_group": "R-3m", "property": "refractive index and optical absorption", "method": {"name": "r²SCAN+rVV10 by independent particles, moved to HSE06's gap, without excitons, local fields, phonons or spin–orbit coupling", "program": "dft", "known_error": "In our tests on 54 crystals with direct gaps over 1.2 eV, it missed the refractive index measured below the gap by 3% on average, while Abbe numbers were about a quarter too high, and absorption near the edge was often only half the measured."}, "notes": ["Local fields would lower the index and the absorption most for light polarised perpendicular to its layers. In our tests on four layered semiconductors, that index less the one within the layers was 0.2 to 0.6 too high, so a large birefringence may be half the real one, and a small one many times too small or of the wrong sign.", "The onsets share the error of HSE06's gap. In our tests on 150 semiconductors to which it gave 1 to 4 eV, HSE06 missed the measured gap by 0.3 eV on average, and was up to about 1 eV too narrow in ionic ones.", "The remaining notes are on the crystal's structure and ground state.", "Without spin–orbit coupling, a narrow gap in r²SCAN+rVV10 of a compound of Sb, Te, Hg or Tl can be too wide as well as too narrow.", "With spin–orbit coupling a gap in r²SCAN+rVV10 is usually too narrow, so it needn't be nearer the real one than the gap without."], "caution": "Some of these results are doubtful; see the notes after them.", "values": {"refractive_index_at_long_wavelengths": 5.38, "electronic_permittivity": 29.0, "refractive_index_at_589_nm": 5.99, "refractive_index_at_589_nm_by_polarisation": {"across c": 5.92, "along c": 6.83}, "birefringence_at_long_wavelengths": 0.885, "birefringence_at_589_nm": 0.911, "abbe_number": null, "onset_of_direct_absorption_at_1_per_μm_eV": 1.18, "onset_above_band_gap_eV": 0.17, "onset_of_direct_absorption_at_10_per_μm_eV": 1.42, "direct_absorption_at_589_nm_per_μm": 77, "efficiency_of_an_ideal_solar_cell_0.5_μm_thick_by_direct_absorption_percent": 27.5}, "structure": {"cell": {"a": 3.903, "c": 29.141}, "sites": [["As", "6c", 0, 0, 0.3867], ["Te", "6c", 0, 0, 0.2241], ["S", "3a", 0, 0, 0]], "relaxed_in": "r²SCAN+rVV10", "starting_structure": "a calculated one from the Alexandria database"}, "ground_state": {"method": "r²SCAN+rVV10", "program": "dft", "energy_above_hull_meV_per_atom": 31, "magnetic_order": "none"}, "notes_on_the_results": {"notes": ["Every transition is moved up by 0.26 eV, which makes the least direct gap 1.07 eV, as in HSE06. The band gap in HSE06 is 1.01 eV, and without phonons nothing is absorbed between the two.", "The transition across r²SCAN+rVV10's least direct gap, at Γ, is allowed: its Kane energy 2|p|²/m is 1.19 eV, as a mean over polarisations (0.00 across c and 3.6 along c).", "The polarisations' onsets lie close together: their spread, from where one reaches 1 per μm to where all do, is 0.02 eV.", "Up to 8 eV, the mean ε₂, smoothed, has peaks of 49 at 1.9 eV and 59 at 2.6 eV.", "Light of 589 nm lies above the direct gap, so the index there is the real part of a complex one, which we haven't tested and which can change fast with the wavelength. The mean index doesn't rise from 656 nm to 486, where it is 6.99 and 6.13, so it has no Abbe number.", "Sunlight (AM1.5G) offers 47.6 mA/cm² above the band gap of 1.01 eV, of which a film 500 nm thick on a mirror, with no reflection at its front, absorbs 41.6 by direct transitions. With only the radiative loss of a perfect absorber with that gap, a film's efficiency would be 27.5%.", "Spin–orbit coupling, which is left out, narrows the least direct gap by 0.23 eV, and may move the onsets by as much."]}, "run_times": {"this_property": ["HSE06 single point with band energies (5 atoms, 121 k-points, bands at 7 k-points): 64 s on 16 vCPUs (Intel Xeon).", "r²SCAN+rVV10 single point with independent-particle optics, 2 runs (5 atoms, 338 k-points): 12 s (1 k-point for the optics, 9 empty bands) and 11 min (24 empty bands) on 4 vCPUs (AMD EPYC).", "Together these used 63 vCPU-minutes."]}}